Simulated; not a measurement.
{"what": "The least recoil energy that knocks O off a surface, as in sputtering and in the ion step of plasma atomic layer etching", "surface": "chlorinated monoclinic HfO₂(-111), with 2.3 terminal Cl and 6.9 bridging Cl per nm²", "kick": "It's given to the O atom, along the outward normal.", "series": "Other records change the material, its ending, the modifier, its coverage, the kicked atoms or the angle.", "method": "Born–Oppenheimer molecular dynamics in plane-wave PAW DFT, with r²SCAN in VASP, a cutoff of 400 eV and no dipole correction. It has Γ alone, Gaussian smearing of 0.08 eV, whose free energy it follows, and the PAW files Cl, Hf_pv and O.", "search": "The kicked atoms are given one common velocity, and the rest start still, at 0 K. Velocity Verlet moves them on VASP's forces, with no thermostat and a time step that keeps each move under about 0.1 Å. As bonds stretch, the electrons are solved again from spin-polarised starts, and a lower state is taken. A trial near the threshold then goes back to about where that state became the lower. The energy that it still gains is added to the outward motion of the kicked atoms and their ligands. A trial ends once the leading atom has turned back, or has come clear, with whatever it carries, by 2.5 Å more than the covalent radii's sum and at least 4 Å, or by 0.8 Å less once it's over the whole slab and pulled by under 0.2 eV/Å. One that does neither in 1.6 ps or 700 steps, or that nears the slab's next image, counts as not leaving. One that is clear counts as leaving if it has energy to spare. That is its kinetic energy along the normal, less the binding that remains and the numerical drift of the total energy, of which a hot molecule, or one with atoms that weren't kicked, is charged only its rise's share. The binding comes from the slab and the fragment calculated apart, each neutral and as it stands. Kicks are tried until one that takes it off and one that doesn't lie within 6%. That assumes that a stronger kick never does less, which can fail where the atom runs into others or can take them with it. Where that seemed likely, a weaker kick was tried too.", "limits": "This is one site and one direction, and counts only the first flight. What leaves is taken to be neutral, and the electrons stay in their lowest state that was found. Their total spin is free to change, which a real flight may be too quick for, and would then cost more. There are no vibrations, which would spread the threshold, and no spin–orbit coupling, which would lower it for a heavy open-shell atom. It isn't the ion energy at which sputtering begins, since an ion passes on only part of its energy, and that has to be turned outwards.", "check_against_measurements": "Three thresholds in r²SCAN were checked against electron-beam damage. A threshold's largest part is the energy to free an atom, which was checked by 24 elements' cohesive energies, without zero-point or spin–orbit terms. In r²SCAN those are a mean of 0.36 eV (6%) off, and the differences between elements 0.51 eV (25%), of which 94% have the right sign. The three thresholds meet the marks that were set beforehand, and those differences miss theirs, of 20%. Neither check has a surface of this sort, so it's unchecked.", "slab": "Hf₃₆Cl₂₄O₆₀, over 131 Å². The slab was cut from the bulk crystal, with 3 trilayers, of which the lowest is held. Some of the top layer's O were each exchanged for two Cl, at places that were sought with the learned potential PET-MAD and ranked in r²SCAN+rVV10. Its back has the same ending, which is held too. Its Cl are crowded, as close as about 3 Å, so taking one off also releases strain. Its lattice is r²SCAN+rVV10's, from our DFT code. Its free atoms were relaxed in r²SCAN in VASP, to a largest force of 0.03 eV/Å.", "threshold_in_r²SCAN": {"eV": 10.9, "between_eV": [10.61, 11.19], "found": "as the middle of those two kicks, to within 2.7%", "the_O_leaves_just_above_it_as": "O", "ratio_to_the_frozen_removal_energy": 1.18}, "the_kicked_atoms": {"about": "In r²SCAN, before the kick. Bonds are judged by distance, up to 1.25 times the covalent radii's sum, but none is counted between a compound's cations, and only one for an H on a non-metal. Bader's charges scatter by about 0.1 e between like atoms.", "kicked_mass_Da": 16.0, "depth_of_the_O_under_the_highest_atom_Å": 2.2, "bonds_to_the_rest_Å": {"O–Hf": [2.02, 2.03, 2.04]}, "in_the_way": "Going straight, a kicked O would pass 2.05 Å from Cl 117. They're 3.01 Å apart at rest, and their covalent radii sum to 1.68.", "Bader_charges_e": {"the_kicked_O": -1.25, "mean_of_the_atoms_that_hold_it": {"Hf": 2.57}}, "the_slab's_gap_on_these_k_points_eV": 3.66}, "frozen_removal_energy": {"about": "The energy to take the kicked atoms far away with every atom frozen, theirs and the slab's, as single points on the r²SCAN structure. The slab and the free atoms are each neutral, and each the lowest that a few starting spins led to. The other methods start from r²SCAN's electronic states, and only rVV10 has long-range dispersion. Nothing relaxes, so it's more than a desorption energy.", "eV": {"r²SCAN": 9.23, "r²SCAN+rVV10": 9.35, "PBEsol": 9.5, "RPBE": 8.32, "HSE06": 8.88}, "the_methods": "agree that it costs energy", "spread_eV": 1.18, "spread_%_of_r²SCAN's": 12.7, "moments_in_r²SCAN_μB": {"free O": 2, "the slab that is left": 0.0}}, "trials_in_r²SCAN": [{"kick_eV": 10.61, "outcome": "the O turned back", "after_fs": 125, "steps_calculated": 61, "highest_rise_Å": 3.28, "gained_by_changes_of_spin_state_eV": 0.25, "drift_of_the_total_energy_%_of_the_kick": 1.0}, {"kick_eV": 11.19, "outcome": "O leaves", "after_fs": 131, "steps_calculated": 66, "highest_rise_Å": 5.16, "kinetic_energy_along_the_normal_eV": 0.45, "binding_that_remains_eV": 0.03, "spare_eV": 0.31, "gained_by_changes_of_spin_state_eV": 0.28, "drift_of_the_total_energy_%_of_the_kick": 1.0}, {"kick_eV": 13.22, "outcome": "O leaves", "after_fs": 55, "steps_calculated": 52, "highest_rise_Å": 4.25, "kinetic_energy_along_the_normal_eV": 3.0, "binding_that_remains_eV": 0.09, "spare_eV": 2.78, "gained_by_changes_of_spin_state_eV": 0.03, "drift_of_the_total_energy_%_of_the_kick": 1.0}], "least_energy_of_a_particle_that_could_give_the_kick": {"about": "By the kinematics of one elastic head-on collision, from the r²SCAN threshold. They hold only for one direct hit from behind the atom, as by an electron that has crossed a thin foil, and aren't thresholds for a plasma's ions.", "an_ion_eV": {"He": 17.0, "Ne": 11.0, "Ar": 13.3, "Kr": 20.2, "Xe": 28.1}, "an_electron_keV": 74.1}, "tests_of_the_method": {"The frozen removal energy in r²SCAN on a shifted 2×2 mesh": {"eV": 9.25, "difference_eV": 0.02, "difference_%": 0.2}}, "structure": {"about": "In Å, with atoms counted from 0.", "cell": [[11.87, 0.0, 0.0], [-4.945, 11.033, 0.0], [0.0, 0.0, 25.3]], "symbols": ["Cl", "Cl", "Cl", "Cl", "Cl", "Cl", "Cl", "Cl", "Cl", "Cl", "Cl", "Cl", "Hf", "Hf", "Hf", "O", "O", "O", "Hf", "Hf", "Hf", "O", "O", "O", "Hf", "Hf", "Hf", "O", "O", "O", "Hf", "Hf", "Hf", "O", "O", "O", "O", "O", "O", "O", "O", "O", "O", "O", "O", "O", "O", "O", "O", "O", "O", "Hf", "Hf", "Hf", "O", "O", "O", "Hf", "Hf", "Hf", "Hf", "Hf", "Hf", "O", "O", "O", "Hf", "Hf", "Hf", "O", "O", "O", "O", "O", "O", "O", "O", "O", "O", "O", "O", "O", "O", "O", "O", "O", "O", "Hf", "Hf", "Hf", "O", "O", "O", "Hf", "Hf", "Hf", "O", "O", "O", "Hf", "Hf", "Hf", "O", "O", "O", "Hf", "Hf", "Hf", "Cl", "Cl", "Cl", "Cl", "Cl", "Cl", "Cl", "Cl", "Cl", "Cl", "Cl", "Cl"], "positions": [[5.172, 9.465, 2.0], [4.512, 2.11, 2.0], [-1.092, 5.788, 2.001], [5.913, 6.187, 2.468], [-0.351, 2.509, 2.469], [0.31, 9.863, 2.469], [7.944, 3.608, 2.684], [-3.265, 10.963, 2.684], [2.34, 7.286, 2.684], [-3.322, 7.982, 2.99], [2.283, 4.305, 2.99], [7.888, 0.628, 2.99], [3.989, 6.012, 4.177], [9.594, 2.335, 4.177], [-1.616, 9.69, 4.177], [4.785, 4.146, 4.191], [10.39, 0.469, 4.192], [-0.821, 7.824, 4.192], [3.752, 2.41, 4.281], [4.412, 9.765, 4.281], [-1.853, 6.087, 4.281], [4.139, 0.48, 4.472], [4.799, 7.835, 4.473], [-1.466, 4.158, 4.473], [6.784, 7.429, 4.666], [0.519, 3.752, 4.666], [6.124, 0.074, 4.667], [2.44, 9.406, 4.759], [1.78, 2.051, 4.759], [8.045, 5.728, 4.76], [1.112, 7.775, 4.874], [6.717, 4.098, 4.874], [0.452, 0.42, 4.874], [0.29, 5.77, 5.122], [6.556, 9.447, 5.122], [5.896, 2.092, 5.122], [-0.585, 2.196, 5.509], [5.68, 5.873, 5.509], [0.076, 9.551, 5.509], [2.778, 6.569, 5.671], [8.383, 2.891, 5.671], [-2.828, 10.246, 5.671], [3.759, 2.913, 6.388], [4.419, 10.268, 6.388], [-1.846, 6.59, 6.388], [7.28, 7.544, 6.746], [1.015, 3.867, 6.746], [6.62, 0.189, 6.746], [0.235, 0.289, 6.978], [0.895, 7.644, 6.978], [6.5, 3.966, 6.978], [5.435, 2.033, 7.279], [6.095, 9.388, 7.279], [-0.17, 5.71, 7.279], [-1.411, 4.086, 7.462], [4.194, 0.408, 7.462], [4.854, 7.763, 7.463], [0.386, 9.67, 7.616], [5.991, 5.993, 7.616], [-0.275, 2.315, 7.616], [2.926, 7.151, 7.663], [8.531, 3.473, 7.663], [-2.679, 10.828, 7.663], [4.065, 5.369, 7.818], [-1.54, 9.046, 7.818], [9.67, 1.691, 7.818], [2.829, 3.737, 7.979], [8.434, 0.059, 7.979], [-2.776, 7.414, 7.979], [1.752, 1.819, 8.292], [8.017, 5.497, 8.292], [2.412, 9.174, 8.292], [-3.972, 9.262, 8.51], [1.633, 5.585, 8.51], [7.238, 1.907, 8.51], [4.501, 2.855, 8.872], [5.162, 10.21, 8.872], [-1.104, 6.532, 8.873], [0.526, 10.232, 9.638], [6.131, 6.555, 9.638], [-0.135, 2.877, 9.638], [-2.377, 10.934, 9.743], [8.834, 3.579, 9.744], [3.228, 7.256, 9.743], [-3.237, 7.356, 10.138], [2.368, 3.678, 10.138], [7.974, 0.001, 10.138], [2.203, 9.029, 10.4], [7.808, 5.352, 10.4], [1.543, 1.674, 10.4], [6.471, 3.735, 10.518], [0.866, 7.412, 10.519], [0.206, 0.057, 10.519], [-3.482, 9.379, 10.56], [2.123, 5.701, 10.559], [7.728, 2.024, 10.56], [4.098, 5.297, 10.821], [9.703, 1.619, 10.821], [-1.507, 8.975, 10.821], [4.493, 3.368, 10.985], [5.153, 10.723, 10.985], [-1.113, 7.045, 10.985], [3.465, 1.625, 11.084], [4.125, 8.98, 11.084], [-2.141, 5.302, 11.085], [-0.704, 10.792, 11.123], [4.901, 7.115, 11.123], [-1.364, 3.437, 11.123], [6.64, 8.822, 12.243], [0.375, 5.144, 12.243], [5.98, 1.467, 12.243], [0.315, 2.178, 12.59], [0.975, 9.534, 12.59], [6.58, 5.856, 12.59], [-2.61, 10.618, 12.807], [2.995, 6.941, 12.807], [8.6, 3.263, 12.808], [3.791, 3.652, 13.28], [-1.811, 7.33, 13.281], [4.452, 11.007, 13.28]], "held_atoms": [0, 1, 2, 3, 4, 5, 6, 7, 8, 9, 10, 11, 12, 13, 14, 15, 16, 17, 18, 19, 20, 21, 22, 23, 24, 25, 26, 27, 28, 29, 30, 31, 32, 33, 34, 35, 36, 37, 38, 39, 40, 41], "kicked_atoms": [102], "direction_of_the_kick": [0, 0, 1], "moves_of_over_0.2_Å_by_the_end_of_the_trial_at_11.19_eV": {"O 102": [0.05, -1.38, 5.16], "Cl 110": [-0.23, 0.05, 0.13], "Cl 114": [0.14, 0.17, 0.23], "Cl 117": [0.29, 0.11, 0.17]}}, "run_times": ["r²SCAN relaxation in VASP (120 atoms): 1,128 s on 32 vCPUs (AMD EPYC).", "single point in VASP (r²SCAN), 6 runs (119 to 120 atoms): 141 to 623 s each on 32 vCPUs (AMD EPYC, Intel Xeon).", "single points of a free atom or molecule in VASP, in several spin states (r²SCAN) (1 atoms): 37 s on 16 vCPUs (AMD EPYC).", "a leg of a r²SCAN trajectory in VASP, 12 runs (120 atoms): 868 to 5,314 s each on 32 vCPUs (AMD EPYC, Intel Xeon).", "single points in VASP (r²SCAN, r²SCAN+rVV10, PBEsol, RPBE), 2 runs (119 to 120 atoms): 327 to 394 s each on 32 vCPUs (AMD EPYC, Intel Xeon).", "single points of a free atom or molecule in VASP, in several spin states (r²SCAN, r²SCAN+rVV10, PBEsol, RPBE) (1 atoms): 45 s on 16 vCPUs (AMD EPYC).", "r²SCAN single point in VASP, with Bader's charges by critic2 (120 atoms): 164 s on 32 vCPUs (AMD EPYC).", "single points in VASP (r²SCAN, HSE06), 2 runs (119 to 120 atoms): 1,185 to 1,320 s each on 32 vCPUs (AMD EPYC).", "single points of a free atom or molecule in VASP, in several spin states (r²SCAN, HSE06) (1 atoms): 55 s on 16 vCPUs (AMD EPYC)."]}